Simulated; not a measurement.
{"material": "amorphous SiO₂/largely crystalline HfO₂ with an oxide layer of 50% Be and 50% Zr", "family": "dipole layers between amorphous silica and largely crystalline hafnia", "design": {"dopant": "Zr", "codopant": "Be", "share": 50}, "added_cations_1e14_per_cm2": {"Be": 3.63, "Zr": 3.63}, "method": "Learned potentials made this structure. NEP89 quenched the two films, and PET-MAD relaxed them, and then, with every mass set to 25 u, melted the middle of the stack at 5000 K, held it at 3200 K for 4.5 ps, cooled it to 1400 K in 9 ps and then to 100 K, and relaxed it. r²SCAN at 500 eV (PAW, Γ point, dipole correction) then relaxed it for up to 12 steps, towards 0.12 eV/Å. Atoms tagged 0 stayed where the potentials put them, and those tagged 2 moved as one body. The undoped stacks' and crystalline oxides' values were calculated beforehand in the DFT code, with the same PAW files. A threshold shift is the vacuum step of a blank, which is the same stack with a layer of HfO₂, less this stack's.", "check_against_measurements": "This method missed its check: for six elements, differences between mean shifts were 0.32 V off, where 0.25 was allowed and predicting no change gives 0.44. That supports a large change's direction, and not its size. The other quantities are unchecked. No measured shift was compared for Be. No measured shift was compared for Zr.", "limits": "There is no silicon channel, gate metal or fixed charge, and the layer was put at the interface by hand. The potentials have no explicit long-range electrostatics. PET-MAD's energies favour large dipoles more than r²SCAN's do, so it probably exaggerates differences between layers. The slab's free faces can set its gap. The melt's height is fixed by an assumed volume for each oxide, which the added thickness mostly repeats.", "note": "This is one small glass. Its step scatters from glass to glass by 0.6 to 1.2 V, depending on the layer, so only the mean of many is a prediction. A state's shares are as the DFT code divides it among the atoms, and another division would give other shares.", "zero_of_the_shifts": "The blank only adds HfO₂ to HfO₂, which should shift nothing, yet its vacuum step lies 0.26 ± 0.05 V from that of the stack with no layer, for an unknown cause. So the zero of these shifts is unsure by about that much, and those from the blank were mostly more negative than the measured ones.", "threshold_shift_of_all_cells_V": {"mean": 0.034, "standard_error": 0.067, "cells": 128, "mean_from_the_stack_with_no_layer": 0.299}, "r2SCAN": {"vacuum_step_hafnia_less_silica_eV": -1.304, "slab_gap_eV": 4.388, "highest_filled_state_shares": {"Si": 0.03, "O": 0.95, "Hf": 0.0, "Be": 0.02, "Zr": 0.01}, "lowest_empty_state_shares": {"Si": 0.0, "O": 0.39, "Hf": 0.6, "Be": 0.0, "Zr": 0.0}, "threshold_shift_V": -0.48, "largest_force_left_eV_per_angstrom": 0.063, "dopants": {"Be": {"effective_coordination_number": 3.1, "oxygen_bond_angstrom": 1.561, "share_of_its_oxygens_on_Si": 0.5, "share_of_its_oxygens_on_Hf": 0.25}, "Zr": {"effective_coordination_number": 5.36, "oxygen_bond_angstrom": 2.077, "share_of_its_oxygens_on_Si": 0.28, "share_of_its_oxygens_on_Hf": 0.61}}, "Si_O_Si_bridges": 42, "oxygens_on_one_Si": 12, "O_O_bonds": 0}, "structure_from_the_learned_potentials": {"cell_angstrom": [10.5, 10.5, 29.0], "elements": "Si Si Si O O Si O Si O O O O O Si O Si O Si O O O Si O O Si O O O O O Si Si Si O Si Si O Si O O O O Si O Si O O O O O Si Si O O O Si Si O O O Si O O Si O O O O O O O O O O Hf O Hf Hf Hf O O Hf O O O O O O Hf Hf O Hf Hf O O Hf Hf O O Hf Hf Hf O O O Hf O Hf O Hf Hf O O O O O Hf O O Hf O O O O O O O O O O Hf O O O O O Hf O O Hf O O O Hf O O O O Be Zr O O O Zr Zr O O O Be Zr Be O O Be", "tags": "01111111100001010101110111110010001100111110011111000000000100001001011121112222112112211221212212122121211122121112112211112121121122212122222111111111111111111111", "positions_angstrom": [[6.223, 4.49, 6.841], [6.293, 4.281, 9.946], [8.534, 2.418, 10.797], [4.256, 5.308, 12.959], [8.936, 6.62, 13.465], [1.095, 6.034, 11.065], [0.722, 5.133, 9.774], [10.49, 6.521, 13.838], [0.673, 5.554, 12.598], [4.187, 0.811, 6.19], [7.568, 8.087, 6.292], [6.368, 3.982, 8.369], [7.666, 4.291, 6.093], [3.108, 9.204, 12.778], [9.73, 7.758, 7.773], [5.451, 0.256, 11.793], [4.166, 2.169, 8.384], [6.949, 9.079, 15.809], [9.373, 4.705, 8.027], [8.638, 1.594, 12.217], [4.619, 9.796, 12.743], [0.697, 9.623, 14.498], [4.89, 8.663, 6.645], [0.487, 8.044, 14.128], [7.45, 7.267, 13.299], [6.903, 5.751, 10.096], [7.301, 7.691, 11.683], [6.716, 10.132, 11.001], [3.679, 10.112, 8.484], [10.27, 10.38, 7.501], [7.425, 0.044, 9.57], [9.988, 9.17, 8.514], [6.169, 7.696, 7.101], [6.127, 0.39, 8.666], [6.417, 7.251, 10.343], [3.865, 6.554, 11.994], [9.416, 6.224, 5.743], [9.2, 7.764, 6.238], [9.844, 3.221, 10.392], [2.695, 6.06, 11.004], [9.974, 0.066, 13.945], [10.432, 10.139, 11.367], [0.959, 9.067, 10.772], [8.571, 9.499, 9.192], [10.389, 3.931, 9.04], [4.907, 7.249, 10.951], [8.256, 1.411, 9.597], [7.265, 3.389, 10.913], [0.47, 7.531, 11.081], [7.359, 8.565, 14.324], [9.216, 4.729, 6.397], [3.746, 9.859, 6.864], [6.428, 7.874, 8.724], [5.076, 3.48, 6.235], [2.205, 9.547, 6.323], [0.645, 10.102, 6.167], [0.906, 2.618, 6.498], [0.977, 9.071, 9.135], [0.717, 1.18, 5.695], [4.843, 4.017, 10.588], [3.995, 2.358, 6.764], [5.842, 6.102, 6.802], [2.51, 2.918, 6.372], [4.596, 0.791, 9.147], [4.412, 0.961, 10.729], [0.59, 2.769, 8.118], [10.373, 3.712, 5.821], [2.463, 9.34, 11.297], [10.183, 8.895, 5.472], [6.387, 6.263, 13.866], [5.918, 1.56, 12.593], [3.294, 7.631, 13.071], [9.868, 4.689, 21.706], [7.165, 8.314, 17.278], [8.356, 4.729, 18.062], [9.962, 6.015, 17.91], [1.119, 0.554, 21.999], [6.368, 8.462, 23.096], [2.864, 3.216, 23.098], [6.368, 9.936, 21.706], [4.904, 8.64, 18.998], [9.871, 2.219, 19.386], [6.367, 1.964, 21.513], [1.053, 0.762, 19.773], [5.014, 4.791, 15.874], [4.616, 1.919, 23.471], [1.118, 1.924, 23.471], [4.528, 1.116, 19.785], [6.434, 1.978, 19.399], [9.867, 3.218, 23.098], [2.869, 9.939, 21.712], [9.94, 7.396, 19.406], [6.364, 3.215, 23.097], [8.214, 5.998, 19.84], [1.118, 7.172, 23.471], [9.871, 8.467, 23.1], [4.51, 10.285, 17.489], [2.868, 1.966, 21.512], [3.149, 3.776, 18.544], [4.617, 0.552, 21.997], [4.615, 5.801, 21.991], [8.235, 9.931, 18.211], [6.371, 7.213, 21.509], [1.126, 6.008, 19.87], [8.113, 1.92, 23.469], [1.088, 9.98, 18.016], [2.206, 3.341, 16.096], [2.699, 2.097, 19.481], [8.118, 7.169, 23.464], [1.117, 5.806, 21.995], [6.495, 7.34, 19.271], [1.114, 4.366, 23.524], [2.613, 1.101, 17.684], [1.063, 3.328, 19.788], [2.865, 9.053, 17.71], [4.616, 4.36, 23.519], [1.34, 3.82, 14.422], [5.687, 3.274, 18.072], [9.874, 1.968, 21.514], [2.868, 8.465, 23.098], [9.915, 8.828, 17.945], [5.752, 3.634, 13.915], [6.389, 0.498, 18.057], [8.185, 0.797, 19.869], [8.116, 4.362, 23.52], [4.671, 6.14, 19.765], [9.87, 9.939, 21.711], [2.824, 6.208, 17.797], [10.135, 3.552, 17.815], [6.367, 4.686, 21.706], [3.044, 7.601, 19.254], [8.1, 3.301, 19.47], [4.619, 7.167, 23.464], [2.866, 7.216, 21.511], [9.878, 7.218, 21.512], [8.097, 8.535, 19.696], [8.116, 5.801, 21.993], [1.243, 8.525, 19.557], [2.864, 4.688, 21.709], [8.117, 0.551, 21.998], [4.62, 9.609, 23.523], [8.116, 9.611, 23.523], [1.12, 9.614, 23.528], [1.238, 4.774, 18.287], [7.912, 3.227, 16.605], [0.479, 5.553, 15.033], [10.317, 2.666, 14.61], [5.38, 9.508, 15.907], [7.348, 1.748, 13.177], [4.465, 3.283, 12.417], [8.074, 10.255, 16.125], [0.781, 10.1, 16.02], [9.725, 0.944, 17.767], [4.62, 5.047, 17.83], [6.026, 2.911, 15.814], [2.644, 3.056, 13.071], [7.444, 1.755, 14.662], [6.566, 5.82, 17.899], [9.736, 0.386, 12.474], [9.152, 1.578, 15.732], [5.381, 5.206, 14.234], [4.486, 1.624, 16.206], [2.169, 9.96, 13.84], [3.043, 2.136, 16.534]]}, "structure_after_r2SCAN": {"cell_angstrom": [10.5, 10.5, 29.0], "elements": "Si Si Si O O Si O Si O O O O O Si O Si O Si O O O Si O O Si O O O O O Si Si Si O Si Si O Si O O O O Si O Si O O O O O Si Si O O O Si Si O O O Si O O Si O O O O O O O O O O Hf O Hf Hf Hf O O Hf O O O O O O Hf Hf O Hf Hf O O Hf Hf O O Hf Hf Hf O O O Hf O Hf O Hf Hf O O O O O Hf O O Hf O O O O O O O O O O Hf O O O O O Hf O O Hf O O O Hf O O O O Be Zr O O O Zr Zr O O O Be Zr Be O O Be", "tags": "01111111100001010101110111110010001100111110011111000000000100001001011121112222112112211221212212122121211122121112112211112121121122212122222111111111111111111111", "positions_angstrom": [[6.223, 4.49, 6.841], [6.339, 4.315, 9.927], [8.536, 2.402, 10.734], [4.368, 5.296, 12.979], [9.163, 6.614, 13.352], [1.255, 6.006, 11.008], [0.804, 5.09, 9.753], [10.713, 6.595, 13.779], [0.92, 5.561, 12.58], [4.187, 0.811, 6.19], [7.568, 8.087, 6.292], [6.368, 3.982, 8.369], [7.666, 4.291, 6.093], [3.247, 9.154, 12.632], [9.73, 7.758, 7.773], [5.56, 0.259, 11.785], [4.166, 2.169, 8.384], [7.398, 9.214, 15.646], [9.373, 4.705, 8.027], [8.709, 1.564, 12.127], [4.775, 9.674, 12.616], [0.93, 9.729, 14.365], [4.89, 8.663, 6.645], [0.634, 8.153, 14.038], [7.711, 7.341, 13.138], [7.07, 5.731, 10.074], [7.557, 7.76, 11.524], [6.835, 10.207, 10.984], [3.679, 10.112, 8.484], [10.27, 10.38, 7.501], [7.458, 0.083, 9.522], [9.988, 9.17, 8.514], [6.169, 7.696, 7.101], [6.127, 0.39, 8.666], [6.566, 7.24, 10.304], [4.0, 6.503, 11.959], [9.416, 6.224, 5.743], [9.2, 7.764, 6.238], [9.808, 3.281, 10.394], [2.853, 6.038, 10.917], [10.221, 0.212, 13.851], [10.522, 10.092, 11.348], [1.044, 9.031, 10.746], [8.571, 9.499, 9.192], [10.389, 3.931, 9.04], [5.092, 7.208, 10.985], [8.315, 1.441, 9.483], [7.203, 3.291, 10.879], [0.598, 7.486, 11.058], [7.718, 8.639, 14.162], [9.216, 4.729, 6.397], [3.746, 9.859, 6.864], [6.428, 7.874, 8.724], [5.076, 3.48, 6.235], [2.205, 9.547, 6.323], [0.645, 10.102, 6.167], [0.906, 2.618, 6.498], [0.977, 9.071, 9.135], [0.717, 1.18, 5.695], [4.88, 4.157, 10.565], [3.995, 2.358, 6.764], [5.842, 6.102, 6.802], [2.51, 2.918, 6.372], [4.596, 0.791, 9.147], [4.521, 1.011, 10.742], [0.59, 2.769, 8.118], [10.373, 3.712, 5.821], [2.587, 9.284, 11.16], [10.183, 8.895, 5.472], [6.556, 6.408, 13.621], [6.012, 1.489, 12.696], [3.356, 7.591, 12.99], [10.407, 4.889, 21.472], [7.627, 8.465, 17.12], [8.875, 4.924, 17.822], [10.484, 6.215, 17.691], [1.658, 0.754, 21.765], [6.907, 8.662, 22.862], [3.403, 3.415, 22.864], [6.907, 10.136, 21.472], [5.416, 8.848, 18.813], [10.381, 2.424, 19.157], [6.906, 2.163, 21.279], [1.563, 0.964, 19.559], [5.43, 4.95, 15.686], [5.155, 2.119, 23.237], [1.657, 2.124, 23.237], [5.045, 1.295, 19.51], [6.968, 2.18, 19.171], [10.406, 3.417, 22.864], [3.408, 10.139, 21.478], [10.465, 7.576, 19.186], [6.904, 3.414, 22.864], [8.743, 6.193, 19.606], [1.657, 7.372, 23.238], [10.41, 8.666, 22.866], [5.002, 10.53, 17.329], [3.407, 2.166, 21.279], [3.682, 3.969, 18.329], [5.156, 0.752, 21.764], [5.154, 6.0, 21.757], [8.734, 10.104, 18.025], [6.91, 7.412, 21.275], [1.679, 6.21, 19.628], [8.652, 2.119, 23.235], [1.594, 10.17, 17.818], [2.596, 3.579, 15.966], [3.203, 2.303, 19.258], [8.658, 7.369, 23.231], [1.656, 6.005, 21.761], [7.013, 7.53, 19.043], [1.653, 4.566, 23.29], [3.048, 1.315, 17.467], [1.584, 3.53, 19.537], [3.38, 9.272, 17.502], [5.155, 4.56, 23.285], [1.683, 3.986, 14.28], [6.202, 3.479, 17.876], [10.413, 2.168, 21.28], [3.407, 8.664, 22.864], [10.417, 9.023, 17.769], [6.143, 3.738, 13.726], [6.932, 0.739, 17.799], [8.708, 0.993, 19.652], [8.655, 4.561, 23.286], [5.196, 6.341, 19.543], [10.409, 10.138, 21.477], [3.347, 6.418, 17.564], [10.634, 3.753, 17.601], [6.906, 4.886, 21.472], [3.556, 7.795, 19.032], [8.615, 3.5, 19.238], [5.158, 7.367, 23.231], [3.405, 7.416, 21.277], [10.417, 7.418, 21.278], [8.602, 8.728, 19.506], [8.655, 6.001, 21.76], [1.766, 8.727, 19.342], [3.403, 4.888, 21.475], [8.656, 0.75, 21.764], [5.159, 9.809, 23.289], [8.655, 9.81, 23.29], [1.659, 9.814, 23.294], [1.755, 4.96, 18.022], [8.405, 3.43, 16.376], [0.745, 5.678, 14.988], [10.714, 2.789, 14.411], [5.858, 9.716, 15.76], [7.479, 1.75, 13.144], [4.717, 3.28, 12.362], [8.582, 10.323, 15.936], [1.156, 10.265, 15.846], [10.184, 1.145, 17.55], [5.126, 5.256, 17.631], [6.484, 3.096, 15.669], [2.927, 3.017, 13.01], [7.767, 1.818, 14.593], [7.081, 5.998, 17.669], [9.856, 0.424, 12.394], [9.563, 1.697, 15.544], [5.664, 5.279, 14.073], [4.917, 1.846, 16.037], [2.362, 10.021, 13.638], [3.477, 2.369, 16.349]]}, "run_times": ["melt and quench of 2 cells with the learned potential PET-MAD, 64 runs (164 atoms): 2,131 to 5,766 s each on 4 vCPUs (AMD EPYC, Intel Xeon).", "r²SCAN relaxation, 128 runs (164 atoms): 101 to 643 s each on 16 vCPUs (AMD EPYC, Intel Xeon).", "HSE06 single point, 4 runs (164 atoms): 531 to 794 s each on 16 vCPUs (AMD EPYC, Intel Xeon)."]}